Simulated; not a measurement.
{"formula": "Mg16IrAl12", "space_group": "Cm", "property": "orbital make-up of the electronic states", "method": {"name": "r²SCAN, with Löwdin's projections of the states", "program": "our DFT code", "known_error": "In our tests on 61 crystals, our DFT code and VASP agreed within 0.05 eV on a centre and 1 point on a share nine times in ten, but another choice of orbitals often changes a share by 10 to 60% of itself, and typically moves a centre by 0.1 eV, or by 0.3 for an early metal's d and 0.7 for a metal's p."}, "notes": ["Our DFT code projects the states on free atoms' orbitals, made orthogonal by Löwdin's method, and our own script averages over energy, so counts and shares are approximate.", "A shell's centre is the mean energy of the middle 80% of its filled states, over all its element's atoms, and its marks are the means around their 10% and 90% points. Its count includes its share of the bonds, so a formally empty shell has one too.", "Energies are from the Fermi level, and states are counted down to −12 eV, or −17 for Al 3p. A shell may have gaps between its marks, so its centre is a mean and needn't be a level. Weight in a distant band can pull a mark far out, and the centre too.", "Densities of states are of both spins, and are converged to about 5%, except beside narrow peaks and in dips. Those at the Fermi level are averaged over about 0.1 eV, so beside a steep edge they take in its tail.", "These states are calculated without spin–orbit coupling, which would split Ir 5d."], "caution": "Some of these results are doubtful; see the notes after them.", "values": {"filled_shells": {"Ir 5d": {"electrons_per_atom": 8.5, "centre_eV": -2.77, "lower_mark_eV": -4.2, "upper_mark_eV": -1.3}, "Al 3p": {"electrons_per_atom": 3.0, "centre_eV": -3.28, "lower_mark_eV": -6.6, "upper_mark_eV": -0.9}}, "states_at_the_fermi_level_per_eV_per_atom": 0.34, "mean_states_per_eV_per_atom_in_ranges_from_the_fermi_level": {"−1.5 to 0 eV": 0.35, "−0.3 to 0 eV": 0.28, "0 to 0.3 eV": 0.36, "0 to 1.5 eV": 0.4}, "shares_at_the_fermi_level_percent": {"Al 3p": 37, "Ir 5d": 5, "the rest": 58}, "states_at_the_fermi_level_per_eV_per_atom_of_its_element": {"Ir 5d": 0.46, "Al 3p": 0.31}}, "structure": {"cell": {"a": 10.396, "b": 14.505, "c": 8.973, "beta": 124.6}, "sites": [["Mg", "2a", 0, 0, 0], ["Mg", "2a", 0.0175, 0, 0.3631], ["Mg", "2a", 0.3197, 0, 0.0594], ["Mg", "2a", 0.3995, 0, 0.6897], ["Mg", "4b", 0.0273, 0.3123, 0.6672], ["Mg", "4b", 0.0576, 0.3788, 0.3779], ["Mg", "4b", 0.2101, 0.2018, 0.0353], ["Mg", "4b", 0.3342, 0.3245, 0.3615], ["Mg", "4b", 0.3543, 0.341, 0.7583], ["Mg", "4b", 0.456, 0.1532, 0.9584], ["Ir", "2a", 0.6887, 0, 0.7137], ["Al", "2a", 0.6556, 0, 0.1876], ["Al", "2a", 0.8294, 0, 0.5556], ["Al", "4b", 0.0039, 0.19, 0.172], ["Al", "4b", 0.1063, 0.0944, 0.7178], ["Al", "4b", 0.1943, 0.1858, 0.5365], ["Al", "4b", 0.238, 0.4086, 0.9867], ["Al", "4b", 0.2694, 0.0914, 0.3359]], "relaxed_in": "r²SCAN", "starting_structure": "a calculated one from the Alexandria database"}, "ground_state": {"method": "r²SCAN", "program": "our DFT code", "energy_above_hull_meV_per_atom": 37, "magnetic_order": "none"}, "notes_on_the_results": {"notes": ["Within 1.5 eV of the Fermi level the density of states, per eV and atom and averaged over about 0.1 eV, is highest (0.47) at +0.75 eV. Within 1.5 eV of the Fermi level it is lowest (0.22) at −0.30 eV.", "The rest of the states lies in shells that aren't named, such as most elements' outer s, or in no orbital, as between the atoms. At the Fermi level it is so large that the named shells are a poor description. Most metals' empty p shells aren't projected on, so their neighbours' counts and shares take in part of that weight."]}, "run_times": {"this_property": ["Our DFT code, r²SCAN single point with density of states (29 atoms, 5×5×5 k-mesh, 9×9×9 k-mesh for the density of states): 2.7 min on 16 vCPUs (AMD EPYC)."]}}